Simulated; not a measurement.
{"fragment": "Al(N(CH3)2)(dmap)", "formula": "AlC7H18N2O", "abbreviations": {"dmap": "1-dimethylamino-2-propoxide, C5H12NO"}, "face": "NiAl(110)", "about": "Part of a network of reactions for the thermal atomic layer deposition of NiAl on itself. The slab was cut from the crystal at rev-vdW-DF2's lattice (a = 2.881 Å), and is 6.2 Å thick, with its lowest 50% of atoms held and Al and Ni outermost. In rev-vdW-DF2 it had the lowest surface energy of 8 endings of 5 low-index faces that aren't polar, each in its smallest cell, at chemical potentials midway between those of the film's equilibria with its two neighbouring solids. In rev-vdW-DF2's tests of this slab with Cl, CO and an adatom, a finer k-mesh than the energies' moved an energy of adsorption by up to 0.02 eV (1.2%), a wider cell (where the site was the same) by 0.01 eV (1.1%), and more held layers by 0.04 eV (2.9%), where the percentages are of those energies' mean size.", "method": "Plane-wave PAW DFT. rev-vdW-DF2 made the structures and vibrations, from starts that learned potentials proposed, and r²SCAN+rVV10, optB88-vdW and RPBE are single points on those structures. optB88-vdW is close kin to rev-vdW-DF2, so their agreement shows little, and RPBE has no dispersion, so it binds large fragments too weakly. A star marks what is adsorbed. Each fragment is alone in its cell on a clean face, where a film that grows is crowded and rough. Energies are electronic, with no zero-point energy unless they say so. The slab is Al56Ni56, with its lowest 56 atoms held, in a cell of 1.64 nm² by 25 Å, with a dipole correction. Its k-mesh is 2×2 shifted for structures and 3×3 for energies, which are extrapolated from a Gaussian smearing of 0.2 eV. Each energy had a search for lower electronic states. rev-vdW-DF2's also tested for a magnet, and the other methods have spin only where it found one. Free molecules and solids were relaxed in rev-vdW-DF2 too, in cells and meshes of their own, and each method has one cutoff for them and the slab. Atoms count as bonded within 1.22 times the sum of their covalent radii plus 0.1 Å, and hollows of different stacking aren't told apart. Wavenumbers are with the slab held still, so by the reduced mass the stretch of a bond to one of its atoms is too low, by up to about half where that atom is much the lighter.", "search": "The learned potential PET-MAD relaxed 112 starts, which were made by docking it at random sites. It then tried 96 changes to the lowest. Another learned potential relaxed 144 more starts. DFT relaxed 4 of the proposed structures.", "known_errors": ["Against 9 binding energies of H, O and small molecules on Ru, Rh and Ir, derived from measurements, the mean absolute error was 0.33 eV (29% of the mean size) in rev-vdW-DF2, 0.49 (43%) in r²SCAN+rVV10, 0.33 (29%) in optB88-vdW and 0.29 (25%) in RPBE. In rev-vdW-DF2, all of them were too strong. RPBE's error is mostly that of NH₃ and two alkanes, which it binds too weakly or not at all. In rev-vdW-DF2, 7 differences between them of over 0.2 eV (0.61 on average) were 25% off, and 100% had the right sign. So rev-vdW-DF2 missed our pass mark (0.2 eV and 25%, with differences under 50% off and 85% right in sign). Trends between faces are barely tested. No measured case had a halogen, a precursor or a large ligand, or was on Mo or a compound.", "In all 26 whole reactions that were checked against tabulated enthalpies (of metal halides, carbonyls and RuO₄), all four methods put the way from the gaseous precursor to the film too far uphill, by a mean 1.6 to 1.9 eV a molecule (47% to 57% of the mean size). Their spread doesn't show this error, and how it's shared among the steps is unknown.", "A random 75 early fragments were searched again, about three times as hard and from another seed. In rev-vdW-DF2 that found a state over 0.1 eV lower (3% of a mean formation energy) in 6 of them, by at most 0.8 eV. The larger ones among them had had about 50 to 65 starts on PET-MAD, where later ones have 112."], "formation_energy_eV": {"reaction": "Al(solid) + 7 CH4(g) + H2O(g) + 2 NH3(g) → Al(N(CH3)2)(dmap)* + 9 H2(g)", "rev-vdW-DF2": 2.47, "r²SCAN+rVV10": 2.98, "optB88-vdW": 2.07, "RPBE": 6.02, "range": "3.95 eV, 117% of their mean size (0.91 eV without RPBE)", "signs": "agree"}, "in_rev-vdW-DF2": {"bonded": "Al to 2 Al and 1 Ni; O to 1 Al; N to 1 Al", "bonds_to_the_slab_Å": {"Al1–Ni(s)": [2.27], "Al1–Al(s)": [2.83, 2.89], "O8–Al(s)": [1.99], "N25–Al(s)": [2.19]}, "own_bonds_Å": {"C2–C6": 1.52, "Al1–O8": 1.85, "C6–O8": 1.44, "C6–C9": 1.53, "Al1–N12": 2.1, "C9–N12": 1.5, "N12–C13": 1.48, "N12–C17": 1.49, "Al1–N25": 1.93, "C21–N25": 1.48, "N25–C26": 1.48}, "bader_charge_e": 0.32, "bader_charges_e": {"Al1": 2.17, "C2": 0.02, "C6": 0.47, "O8": -1.41, "C9": 0.28, "N12": -1.12, "C13": 0.3, "C17": 0.26, "C21": 0.28, "N25": -1.47, "C26": 0.3}, "work_function_eV": {"clean": 4.87, "with_it": 3.15}, "d_band_centre_of_the_bonded_atoms_when_clean_eV": -1.54, "largest_move_of_a_slab_atom_Å": 0.26, "poses_and_their_eV_above_it_on_the_structures_mesh": [["Al to 2 Al and 1 Ni; O to 1 Al; N to 1 Al", 0.0], ["Al to 2 Al and 1 Ni; O to 1 Al; N to 1 Al", 0.06], ["Al to 2 Al and 1 Ni; O to 1 Al; N to 1 Al", 0.08]], "structure_Å": "Al1 0.00 0.00 1.96; C2 0.13 -3.64 3.77; H3 -0.91 -3.42 4.05; H4 0.66 -4.05 4.64; H5 0.11 -4.40 2.97; C6 0.82 -2.39 3.26; H7 1.85 -2.65 2.93; O8 0.12 -1.84 2.13; C9 0.86 -1.28 4.31; H10 -0.14 -1.16 4.74; H11 1.57 -1.51 5.12; N12 1.22 0.03 3.67; C13 0.96 1.15 4.60; H14 1.15 2.10 4.08; H15 1.62 1.08 5.48; H16 -0.08 1.12 4.93; C17 2.67 0.05 3.32; H18 3.27 -0.04 4.24; H19 2.91 0.98 2.80; H20 2.92 -0.79 2.65; C21 -2.68 -0.12 3.03; H22 -2.61 -1.12 2.57; H23 -2.50 -0.21 4.12; H24 -3.71 0.25 2.88; N25 -1.70 0.80 2.42; C26 -1.83 2.12 3.06; H27 -2.81 2.57 2.81; H28 -1.77 2.05 4.16; H29 -1.06 2.82 2.69; Al(s) -1.98 1.07 0.26; Al(s) 0.39 -2.26 0.21; Ni(s) 0.42 0.30 -0.24"}, "run_times": ["a search for a fragment's poses with the learned potential PET-MAD (141 atoms): 1,041 s on 16 vCPUs (AMD EPYC).", "relaxations with a learned potential, and not DFT (141 atoms): 23 s on one shared H100.", "rev-vdW-DF2 relaxation of a slab, 5 runs (112 to 141 atoms): 39 to 356 s each on 16 vCPUs (AMD EPYC, Intel Xeon).", "rev-vdW-DF2 single point on a slab, with a search for lower electronic states, 3 runs (112 to 141 atoms): 30 to 465 s each on 16 vCPUs (AMD EPYC).", "r²SCAN+rVV10 single point on a slab, with a search for lower electronic states, 2 runs (112 to 141 atoms): 181 to 966 s each on 16 vCPUs (AMD EPYC, Intel Xeon).", "optB88-vdW single point on a slab, with a search for lower electronic states, 2 runs (112 to 141 atoms): 49 to 415 s each on 16 vCPUs (AMD EPYC, Intel Xeon).", "RPBE single point on a slab, with a search for lower electronic states, 2 runs (112 to 141 atoms): 39 to 252 s each on 16 vCPUs (AMD EPYC, Intel Xeon).", "rev-vdW-DF2 force constants of an adsorbate by finite differences in the DFT code, 5 runs (141 atoms): 1,374 to 3,295 s each on 16 vCPUs (AMD EPYC, Intel Xeon)."]}